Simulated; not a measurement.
{"formula": "Cu2ZnSnSe4", "space_group": "I-42m", "property": "relaxed structure and ground state", "method": {"name": "revPBE", "program": "dft", "in_general": "The crystal is relaxed with density functional theory in a plane-wave PAW code, using revPBE, a GGA functional, with spin. DFT starts from a learned potential's guess (PET-MAD or PET-OMat) where that lies near the starting structure, and from the starting structure too where the guess goes far. A few collinear magnetic orders are tried wherever a moment survives, and the relaxation keeps the starting symmetry unless such an order lowers it. All this is at 0 K, for perfectly ordered crystals, without zero-point energy, spin–orbit coupling, a Hubbard U or long-range dispersion forces."}, "structure": {"cell": {"a": 5.817, "c": 11.631}, "sites": [["Cu", "4d", 0, 0.5, 0.25], ["Zn", "2a", 0, 0, 0], ["Sn", "2b", 0, 0, 0.5], ["Se", "8i", 0.2416, 0.2416, 0.1347]], "relaxed_in": "revPBE", "starting_structure": "a calculated one from the Materials Project", "before_relaxation": {"space_group": "I-42m", "cell": {"a": 5.758, "c": 11.521}, "sites": [["Cu", "4d", 0, 0.5, 0.25], ["Zn", "2a", 0, 0, 0], ["Sn", "2b", 0, 0, 0.5], ["Se", "8i", 0.2409, 0.2409, 0.1352]]}}, "values": {"volume_Å3_per_atom": 24.6, "density_g_per_cm3": 5.29, "formation_energy_eV_per_atom": -0.361, "band_gap_eV": 0.0, "magnetic_order": "none"}, "notes_on_the_results": {"notes": ["Relaxed Cu₂ZnSnSe₄: space group I-42m, 8 atoms in the primitive cell, 24.60 Å³ per atom, 5.29 g/cm³", "Neighbours: Cu has 4 Se at 2.46 Å [CuSe₄ tetrahedron, angles 107 to 114°]. Zn has 4 Se at 2.53 Å [ZnSe₄ tetrahedron, angles 104 to 113°]. Sn has 4 Se at 2.64 Å [SnSe₄ tetrahedron]. Se has 2 Cu at 2.46 Å, 1 Zn at 2.53 Å and 1 Sn at 2.64 Å.", "Formation energy: −0.361 eV per atom, from fcc Cu (space group Fm-3m), hcp Zn (space group P6_3/mmc), grey Sn (space group Fd-3m) and trigonal Se (space group P3_121).", "Magnetism: no moments. No lower state came from starting with parallel spins.", "Band gap (revPBE): none, as the valence and conduction bands overlap, by at least 0.03 eV. The density of states at the Fermi level, averaged over about 0.1 eV, is 0.04 per eV per atom."], "on_the_method": {"caveats": ["This is the stannite ordering. Neutron studies find the kesterite ordering, with Cu and Zn partly mixed."]}}, "run_times": {"this_calculation": ["revPBE single point, 5 runs (8 atoms): from 5 s (200 k-points, light settings) to 47 s (200 k-points, spin-polarised, light settings) on 4 vCPUs, summing to 1.8 min.", "revPBE relaxation (8 atoms, 200 k-points, 5 steps): 41 s on 4 vCPUs (AMD EPYC).", "revPBE single point with band energies, 2 runs (8 atoms, 245 k-points): 10 s (bands at 7 k-points) and 44 s (bands at 105 k-points) on 4 vCPUs (AMD EPYC).", "revPBE single point with band energies (8 atoms, 245 k-points, bands at 336 k-points): 21 s on 16 vCPUs (AMD EPYC).", "Together these used 19 vCPU-minutes."]}}